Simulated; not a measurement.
{"formula": "La2NiAl", "space_group": "R3m", "property": "electric field gradients and quadrupole couplings", "method": {"name": "r²SCAN", "program": "our DFT code", "known_error": "In our tests on 74 crystals, 83 quadrupole couplings of various elements lay typically 10% from the measured ones, and within 25% four times in five, though small ones can be far off."}, "notes": ["The gradients are for atoms at rest. Vzz is the tensor's principal value of largest size. A coupling is the size of eQVzz/h, for the isotope's tabulated quadrupole moment Q (Stone, IAEA, INDC(NDS)-0833, 2021). A site's number counts its element's sites in the structure's order.", "The gradient at Ni is less sure than the known error says. In our repeats of gradients over 0.3 × 10²¹ V/m² that passed our other checks, our DFT code's and VASP's sizes differed by over a quarter at 17 of 48 sites of Ni and 12 of 44 of Ir, against 4% of all others."], "caution": "Some of these results are doubtful; see the notes after them.", "values": {"sites": {"La1": {"Vzz_1e21_V_per_m2": 9.7, "asymmetry": 0.0, "isotope": "139La", "quadrupole_coupling_size_MHz": 48.3, "highest_NQR_line_MHz": 10.4}, "La2": {"Vzz_1e21_V_per_m2": 11.5, "asymmetry": 0.0, "isotope": "139La", "quadrupole_coupling_size_MHz": 57.2, "highest_NQR_line_MHz": 12.2}, "Ni": {"Vzz_1e21_V_per_m2": 4.66, "asymmetry": 0.0, "isotope": "61Ni", "quadrupole_coupling_size_MHz": 18.2, "highest_NQR_line_MHz": 9.12}, "Al": {"Vzz_1e21_V_per_m2": 2.65, "asymmetry": 0.0, "Vzz_axis": "along c", "isotope": "27Al", "quadrupole_coupling_size_MHz": 9.39, "highest_NQR_line_MHz": 2.82}}}, "structure": {"cell": {"a": 4.453, "c": 17.114}, "sites": [["La", "3a", 0, 0, 0], ["La", "3a", 0, 0, 0.2006], ["Ni", "3a", 0, 0, 0.4261], ["Al", "3a", 0, 0, 0.7698]], "relaxed_in": "r²SCAN", "starting_structure": "a calculated one from the Alexandria database"}, "ground_state": {"method": "r²SCAN", "program": "our DFT code", "energy_above_hull_meV_per_atom": 92, "magnetic_order": "none"}, "notes_on_the_results": {"notes": ["By Löwdin's projections, Al's p orbital along the axis of Vzz holds 0.73 electrons, and the two across it 0.81 each on average. These counts move charge from anions to cations, so they compare only between sites with like neighbours, and to about 0.03 electron. In our tests an imbalance of under 0.2 electron followed the gradient poorly.", "At La1, La2 and Ni, a coarser mesh of k-points may change the gradient by up to a quarter, or by 0.04 × 10²¹ V/m² where it is small."]}, "run_times": {"this_property": ["Our DFT code, r²SCAN single point with electric field gradients, 2 runs (4 atoms): 18 s (5,324 k-points) and 34 s (12,800 k-points) on 16 vCPUs.", "Our DFT code, r²SCAN single point (4 atoms, 2,560 k-points): 52 s on 4 vCPUs (Intel Xeon).", "Together these used 17 vCPU-minutes."]}}